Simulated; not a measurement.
{"formula": "MnAsF2", "space_group": "P2_1/m", "property": "altermagnetism and spin splitting", "method": {"name": "r²SCAN+U+rVV10 (U = 1.7 eV on Mn)", "program": "dft", "known_error": "Its classing of a given order agreed with a second analysis for all 137 antiferromagnets in our tests, so it is as sure as the calculated order and structure."}, "notes": ["These values belong to the calculated collinear order, which may well not be the real one, and another order would have others.", "The remaining notes are on the crystal's structure and ground state.", "In our tests on five chlorides and bromides, the gap in r²SCAN with a U was up to 1.5 eV too narrow. We have tested no fluoride, whose gap may be several eV too narrow.", "r²SCAN+U+rVV10 can choose the wrong magnetic order, or give one to a crystal that really has none."], "caution": "The crystal's structure or ground state is in some doubt; see the notes after the results.", "values": {"is_altermagnet": false, "largest_spin_moment_within_a_sphere_μB": 4.26}, "structure": {"cell": {"a": 5.694, "b": 3.381, "c": 7.672, "beta": 102.19}, "sites": [["Mn", "2e", 0.2453, 0.25, 0.4767], ["As", "2e", 0.1395, 0.25, 0.9934], ["F", "2e", 0.6039, 0.25, 0.6314], ["F", "2e", 0.868, 0.25, 0.3864]], "relaxed_in": "r²SCAN+U+rVV10 (U = 1.7 eV on Mn)", "starting_structure": "a calculated one from the Alexandria database"}, "ground_state": {"method": "r²SCAN+U+rVV10", "program": "dft", "energy_above_hull_meV_per_atom": 210, "magnetic_order": "antiferromagnetic", "kind_of_order_is_decided_in_this_method": false}, "notes_on_the_results": {"notes": ["In the calculated order, spins are parallel out to 6.76 Å, and opposed in all of the Mn–Mn pairs at 7.45 Å and in all at 7.67 Å. The real crystal's pattern can be another.", "It isn't an altermagnet, since a translation takes one spin's atoms to the other's, which makes the two spins' bands the same at every k-point. None of the orders that were searched is one.", "The remaining notes are on the crystal's structure and ground state.", "The crystal's relaxation began in space group R-3m with 4 atoms in the primitive cell, and didn't keep that symmetry.", "The magnetic order is undecided, since the orders that were compared may have ended in different structures or states.", "Against the structure on which the magnetic orders were first compared, the lowest one's relaxation strains the crystal by up to 17.1% and shifts atoms by up to 0.59 Å."]}}